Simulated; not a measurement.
{"formula": "GdTi0.625Al0.375O3", "space_group": "Pnma", "property": "random alloy", "of": {"alloy": "GdTi1-xAlxO3", "x": 0.375}, "method": {"name": "r²SCAN+U (U = 1.4 eV on Ti) on a special quasirandom cell of 80 atoms, at 0 K and without the entropy of mixing; the gap is HSE06's without spin–orbit coupling, from that cell's highest filled level to its lowest empty one", "program": "The DFT code, and icet 4.0 for the arrangement", "known_error": "In our tests on seven magnetic oxides of Ti or V, HSE06's gap was 0.9 to 2.2 eV wider than the measured one."}, "notes": ["The gap is that of one small arrangement, whose outermost levels may lie on a few atoms, so it can differ in a larger cell.", "r²SCAN+U can choose the wrong magnetic order for an end member, or give one to a crystal that really has none.", "The distances are means over each shared site's 6 nearest atoms."], "structure": {"cell": {"a": 5.605, "b": 7.582, "c": 5.343}, "sites": [["Gd", "4c", 0.0658, 0.25, 0.4825], [{"Ti": 0.625, "Al": 0.375}, "4a", 0, 0, 0], ["O", "4c", 0.4724, 0.25, 0.6005], ["O", "8d", 0.1972, 0.5501, 0.6991]], "relaxed_in": "r²SCAN+U", "starting_structure": "one between the relaxed GdTiO3 and GdAlO3, both begun in the structure of GdTiO3, which is a calculated one from the Materials Project"}, "values": {"band_gap_eV": 2.24, "mixing_energy_meV_per_atom": 16.4, "interaction_parameter_eV_per_shared_site": 0.35, "formation_energy_eV_per_atom": -3.577, "net_spin_moment_μB_per_atom": 1.28, "mean_sizes_of_spin_moments_in_atomic_spheres_μB": {"Gd": 6.84, "Ti": 0.65}, "density_g_per_cm3": 7.18, "volume_Å3_per_atom": 11.35, "volume_above_vegards_law_percent": 0.6, "mean_nearest_neighbour_distances_Å": {"Ti–O": 2.04, "Al–O": 1.94}}, "ground_state": {"method": "r²SCAN+U", "program": "dft", "energy_above_hull_meV_per_atom": 16}, "notes_on_the_results": {"notes": ["The cell's spins were started in the ferrimagnetic order that was found for GdTiO3, with its ions' orbitals filled as in the end members. Another cell, which was started in GdAlO3's order, gave a mixing energy of 19.4 meV per atom, at x = 0.375. No other start was tried, so a lower state may exist, and a real alloy's spins may be disordered. The mixing energy is taken from each end member's own lowest state, which for GdAlO3 is antiferromagnetic.", "Of its spins, 10 of the 10 on Ti ended against the net moment, and none had turned over.", "The structure is the supercell's average, in GdTiO3's symmetry, and the atoms lie up to 0.12 Å from its sites. A learned potential took the relaxation's first steps, and DFT finished it.", "The formation energy is relative to ferromagnetic hcp Gd, fcc Al, Ti's fitted energy and O₂'s fitted energy."]}, "run_times": {"this_property": ["r²SCAN+U single point, 27 runs (20 atoms, spin-polarised): from 12 s (24 k-points, light settings) to 42 s (180 k-points) on 4 vCPUs, summing to 11 min.", "r²SCAN+U single point, 18 runs (spin-polarised): from 9 s to 32 s (both of those: 20 atoms, 36 k-points, light settings) on 16 vCPUs, summing to 5.0 min.", "r²SCAN+U search for the lowest filling of the orbitals, 2 runs (20 atoms, 18 k-points, spin-polarised, light settings): 18 s to 3.8 min each on 4 vCPUs.", "r²SCAN+U relaxation, 2 runs (20 atoms, spin-polarised): 14 s (36 k-points, 6 steps) and 60 s (90 k-points, 8 steps) on 16 vCPUs.", "r²SCAN+U single point with band energies, 3 runs (20 atoms, 180 k-points, spin-polarised): from 13 s (bands at 10 k-points) to 26 s (bands at 73 k-points) on 16 vCPUs (AMD EPYC), summing to 56 s.", "The learned potential PET-OMat, first guess at the structure, which DFT may not use (20 atoms): 10 s on 4 vCPUs (AMD EPYC).", "r²SCAN single point, 10 runs (20 atoms, spin-polarised): from 13 s to 27 s (both of those: 54 k-points, light settings) on 4 vCPUs (AMD EPYC), summing to 3.1 min.", "r²SCAN single point, 11 runs (spin-polarised): from 8 s (40 atoms, 3×3×3 k-mesh, light settings) to 23 s (20 atoms, 200 k-points) on 16 vCPUs, summing to 2.5 min.", "r²SCAN relaxation, 2 runs (20 atoms, spin-polarised): 11 s (36 k-points, 6 steps) and 13 s (54 k-points, 5 steps) on 16 vCPUs (AMD EPYC).", "r²SCAN single point with band energies, 3 runs (20 atoms, 200 k-points, spin-polarised): from 25 s (bands at 81 k-points) to 27 s (bands at 22 k-points) on 16 vCPUs (AMD EPYC), summing to 78 s.", "The learned potential PET-OMat, relaxations of the shaken end members, with the choice of their supercell (80 atoms): 34 s on 4 vCPUs (AMD EPYC).", "icet and the learned potential PET-OMat, search for a special quasirandom structure, and its relaxation to start DFT from (80 atoms): 48 s on 4 vCPUs (AMD EPYC).", "r²SCAN+U relaxation, 2 runs (80 atoms, 3×3×3 k-mesh, spin-polarised): 6.5 min (6 steps) and 8.0 min (7 steps) on 16 vCPUs (AMD EPYC).", "r²SCAN+U single point, 2 runs (80 atoms, 48 k-points, spin-polarised): 5.5 to 6.0 min each on 16 vCPUs (AMD EPYC).", "r²SCAN+U single point with band energies, 2 runs (80 atoms, 48 k-points, spin-polarised): 5.7 min (bands at 7 k-points) and 7.2 min (bands at 36 k-points) on 16 vCPUs (AMD EPYC).", "HSE06 single point (80 atoms, 8 k-points, spin-polarised): 3.2 min on 32 vCPUs (AMD EPYC).", "Together these used 16 vCPU-hours.", "Its runs, timed or not, include those on its pure end members."]}}